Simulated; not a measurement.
{"title": "HCl splitting its H–Cl bond, from starts over Si and NH, on bare β-Si₃N₄(10-10) (after 1 HCl)", "sort": "an anion's further protonation", "process": "chemical etching, by neutral molecules or atoms in a vacuum, with no ions, light or solvent", "equation": "*NH + HCl(g) → Cl (on 1 Si) + *NH–H", "notation": "A star marks an atom that is bound to the rest of the solid, a dot a dangling bond, and (g) one molecule or atom in the gas. A cation is written with every halogen that touches it, shared ones included, and without its other anions, so that isn't its valence.", "surface": "bare β-Si₃N₄(10-10). The surface had already been through *Si + *N + HCl(g) → *Si–Cl + *N–H. Each earlier step gave the lowest such product that a search found, whatever its barrier.", "molecules": ["HCl, hydrogen chloride"], "series": [{"series": "A molecule parts over two of the surface's atoms (the etchant: HCl; the proton's relay: none; the earlier steps: 1 × HCl on one anion; the atoms to which its halves are drawn: a cation and NH)", "what_changes": "the surface and its site", "here": "bare β-Si₃N₄(10-10); Si and NH"}, {"series": "A molecule parts over two of the surface's atoms (the etchant: HX; the proton's relay: none; the surface: bare β-Si₃N₄(10-10); the earlier steps: 1 × HX on one N; the atoms to which its halves are drawn: Si and NH)", "what_changes": "the halogen X", "here": "Cl"}], "method": {"slab": "The slab was cut from the bulk crystal, with six planes of Si. Its lowest layers are held at the bulk's places, and their cut bonds are capped with H. Its top was annealed with the learned potential PET-MAD-S 1.6, and r²SCAN+rVV10 then chose among several forms. For this record DFT relaxed all but the 48 held atoms of the slab's 98 (Si₃₆N₄₈H₁₃Cl), in a periodic cell of 11.56 by 11.56 Å at 98° (1.32 nm²) that is 22.5 Å high. The cell's sides and the held atoms' places were set beforehand, with our DFT code, another plane-wave PAW code.", "dft": "Plane-wave PAW DFT in VASP 6.6.1, with a cutoff of 500 eV, the Γ point alone, Gaussian smearing of 0.01 eV and a dipole correction. Each gas is one molecule in a box, at the same cutoff. The PAW datasets are VASP's Cl_h, H_GW, N_GW_new and Si, whose projectors are applied in real space on slabs. Structures were converged on r²SCAN+rVV10's own forces, to 0.03 eV/Å unless a doubt says otherwise, by our optimiser, in which a learned potential only chooses the next point. Each energy is then a single point from a fresh start, with its total moment held at a whole number. Where a closed shell on a slab had orbitals that polarise easily, or a narrow gap, a start with opposed moments was tried too, and a triplet if that won, if the gap was narrow or, in r²SCAN+rVV10, if one atom had filled and empty levels close together. A molecule with a small gap was tried at other total moments. Other methods began from r²SCAN+rVV10's moments, and on a slab kept an open shell's total. The lowest state is given, and that search can miss a lower one. The values in HSE06-D3(BJ), rev-vdW-DF2 and RPBE are such single points on r²SCAN+rVV10's structures, and not those methods' own minima or saddles. RPBE has no dispersion term, so can put a state that dispersion binds, as it does a large adsorbed molecule, far too high. Short launches in RPBE start each run, seed its spins, and print the charges of r²SCAN+rVV10's orbitals, which they then hold still. Their energies and forces, of which VASP can warn, aren't used. HSE06's exact exchange is on VASP's coarser grid (PRECFOCK = Fast), which by an estimate puts about 1% of such cases off by 0.02 to 0.05 eV, or over 10% of a small value.", "search": "Paths were searched with the potential PET-MAD (PET-MAD-S 1.6, learned from r²SCAN without spin), with D3(BJ) added. From 3 choices of reacting atoms it relaxed 296 poses with the bonds half made, tried to climb from 16 of them to saddles, and drove the bonds from 78 other starts, and found 2 paths, repeats included. The choices were of these sorts: over two bonded atoms; over two atoms that aren't bonded. One of the lowest paths was then tried in DFT. A path, or another reaction altogether, may exist. Beside those counts, a second search from 30 new starts, with another learned potential, offered DFT no further path.", "zero_point_terms": "They are harmonic, from the vibrations of 10 atoms at and around the reacting bonds, with all the others held. DFT's are from central differences of 0.03 Å, which soften the turning of an X–H, so that a free H₂'s or HF's reads up to about 200i cm⁻¹. "}, "known_errors": ["This sort of step hasn't been checked against measurements. Where 17 saddles from the same search were set against experiments, mostly for small molecules on silicon and metals, r²SCAN+rVV10's energy from the gas was off by 0.38 eV on average (70% of their mean size), and too low in 16. These checks, and any counts of repeated searches, are from calculations in our DFT code, another code. The quickest 26 of 28 steps that were searched afresh in both codes had the same sort of outcome, though in one a search found only a part of the path. Their r²SCAN+rVV10 barriers and other energies differed by a mean 0.018 eV (under 2%), and by at most 0.05 eV but for two reaction energies (0.13 and 0.28 eV), whose searches probably found different products. The other 2 weren't compared.", "In a random 44 steps with a whole barrier, a harder search from another seed moved that by a mean 0.04 eV (3%), and lowered no highest saddle by over 0.05 eV, but in two it found only a barrier 0.3 or 0.5 eV (5 or 48%) higher. Of eight with a partial or stray path, it lowered one by 1.05 eV (75% of those barriers' mean). Of 11 with no barrier, it gave a saddle in one. ", "Energies are electronic ones, extrapolated to no smearing, with no zero-point, thermal or entropy terms and no spin–orbit coupling. They hold for this slab and coverage, and the slab's size wasn't varied for this case.", "A surface that earlier steps prepared may not be in its lowest form. "], "doubts": ["Some of these results are doubtful; see the notes after them."], "reacting_bonds": {"mechanism_searched": "The molecule's Cl is drawn towards Si, but may end elsewhere. Its H goes to NH.", "where_the_product's_search_began": "over two atoms that aren't bonded", "bonds_to_form": ["N73–H100"], "bonds_to_break": ["Cl99–H100"], "pairs_that_the_search_drew_together": ["Si80–Cl99"]}, "outcome": "No path for this step was found, so the barrier is unknown. The search ended thus: “It reacted in another way first.” The product is the lowest that a separate search with the potential found, relaxed by DFT.", "values": [{"quantity": "barrier", "definition": "No path was found.", "eV": null}, {"quantity": "reaction energy, with further reactions", "definition": "The energy of the surface after the step less that of the reactants apart. It's negative where the step releases energy. It isn't that of the equation as written, since other bonds have changed too (in the surface after the step, N73–H98 parted).", "eV": {"r²SCAN+rVV10": -4.13, "HSE06-D3(BJ)": -4.18, "rev-vdW-DF2": -3.9, "RPBE": -3.54}, "agreement": "The slab's 3 methods with dispersion agree on the sign, and span 0.28 eV, or 7% of r²SCAN+rVV10's value. RPBE, without dispersion, has the same sign as r²SCAN+rVV10.", "zero_point_term_to_add_eV": {"r²SCAN+rVV10": 0.15}}], "states": {"about": "All of these are r²SCAN+rVV10's, unless a key names another method. An atom's number is its place in the cell, and a bonded neighbour is any atom within about 1.3 times the sum of the covalent radii, which at a saddle can be a mere contact. Energies count from the surface before the step, with any arriving gas far away. Stiff vibrations are the harmonic ones above 1300 cm⁻¹, of the atoms around the reacting bonds alone. A slab's gap and edges are those of the whole thin slab at its k-points, surface states and underside included, so they aren't the material's own. Where a molecule has no bound empty level, its LUMO is a state of its box. The dipole is the whole cell's, and is positive where its positive end is on top. Bader's charges are from VASP's smooth valence density, in basins that critic2 found, and in tests lay up to 0.23 e from those of our DFT code (about 6% of Si's, and 10% of H's). ", "in_order": [{"state": "the surface before the step", "is": "a minimum", "stiff_vibrations_per_cm": [3420], "bonded_neighbours_Å": {"N73": "H98 1.02, Si55 1.69, Si49 1.70", "Si80": "N66 1.63, N67 1.66, N68 1.67"}, "bader_charges_e": {"N73": -2.01, "Si80": 2.97}, "gap_eV": {"r²SCAN+rVV10": 2.07, "HSE06-D3(BJ)": 2.95}, "band_edges_from_the_vacuum_eV": {"r²SCAN+rVV10": {"highest_filled": -5.24, "lowest_empty": -3.17}, "HSE06-D3(BJ)": {"highest_filled": -5.82, "lowest_empty": -2.87}}, "dipole_e_Å": -0.81}, {"state": "the arriving gas", "is": "a molecule of HCl", "lengths_Å": {"Cl99–H100": 1.28}, "stiff_vibrations_per_cm": [2979], "bonded_neighbours_Å": {"Cl99": "H100 1.28", "H100": "Cl99 1.28"}, "bader_charges_e": {"Cl99": -0.3, "H100": 0.3}, "homo_lumo_gap_eV": {"r²SCAN+rVV10": 7.79, "HSE06-D3(BJ)": 8.3}}, {"state": "the surface after the step", "is": "a minimum", "energy_eV": -4.13, "lengths_Å": {"N73–H100": 1.01, "Cl99–H100": 5.78, "Si80–Cl99": 3.85}, "stiff_vibrations_per_cm": [3395, 3521], "bonded_neighbours_Å": {"N73": "H100 1.01, Si55 1.69, Si49 1.71", "Si80": "N66 1.64, N67 1.67, N68 1.67", "Cl99": "Si82 2.04", "H100": "N73 1.01"}, "bader_charges_e": {"N73": -2.01, "Si80": 2.97, "Cl99": -0.77, "H100": 0.5, "sum over the atoms from the gas": -0.27}, "gap_eV": {"r²SCAN+rVV10": 2.26, "HSE06-D3(BJ)": 3.13}, "band_edges_from_the_vacuum_eV": {"r²SCAN+rVV10": {"highest_filled": -5.27, "lowest_empty": -3.01}, "HSE06-D3(BJ)": {"highest_filled": -5.85, "lowest_empty": -2.72}}, "dipole_e_Å": -0.78, "other_bonds_since_the_reactants": "N74–H98 and Si82–Cl99 formed, and N73–H98 parted"}]}, "structures": {"about": "Positions in Å of the reacting groups and the atoms that hold them, with the vacuum along +z. The minima and saddles are r²SCAN+rVV10's. The slab is periodic in its plane, so two bonded atoms may be printed a cell apart.", "the surface before the step": "Si49 3.93 10.04 11.31; Si55 5.82 12.23 11.63; N66 2.50 6.18 12.02; N67 3.00 8.96 12.35; N68 5.19 7.04 12.33; N73 4.86 11.03 12.33; Si80 3.56 7.42 12.17; Si82 5.75 5.48 12.26; H98 5.36 10.50 13.04", "the surface after the step": "Si49 3.93 10.03 11.30; Si55 5.81 12.25 11.63; N66 2.51 6.18 12.05; N67 3.00 8.96 12.34; N68 5.20 7.04 12.34; N73 4.85 11.05 12.32; Si80 3.58 7.40 12.25; Si82 5.72 5.42 12.80; H98 7.34 8.72 13.19; Cl99 5.55 5.34 14.84; H100 4.40 11.27 13.21"}, "notes_on_the_results": {"doubts": ["This is the cleaved face, on which half of the threefold Si atoms have sunk towards a fourth N. It has states in the gap.", "By the surface after the step, N73–H98 parted too. The search didn't ask for that, and the energies include it.", "One of the potential's lowest adsorbed complexes reacted as DFT relaxed it, by this step or another, so there may be a way with no barrier."]}, "run_times": ["search for the lowest product with the learned potential PET-MAD and D3(BJ), 2 runs (98 to 100 atoms): 509 to 614 s each on 16 vCPUs (AMD EPYC).", "r²SCAN+rVV10 relaxation in VASP, with the learned potential PET-MAD choosing the steps, 9 runs (96 to 100 atoms): 232 to 2,034 s each on 32 vCPUs (AMD EPYC, Intel Xeon).", "r²SCAN+rVV10 single point in VASP, after a rough start in RPBE, 9 runs (96 to 100 atoms): 158 to 249 s each on 32 vCPUs (AMD EPYC, Intel Xeon).", "r²SCAN+rVV10 relaxation of a molecule in VASP, with the learned potential PET-MAD choosing the steps (2 atoms): 57 s on 8 vCPUs (AMD EPYC).", "r²SCAN+rVV10 single point of a molecule in VASP, after a rough start in RPBE (2 atoms): 91 s on 8 vCPUs (AMD EPYC).", "relaxations with the learned potential PET-MAD and D3(BJ) (98 atoms): 257 s on 8 vCPUs (AMD EPYC).", "search for the step's paths with the learned potential PET-MAD and D3(BJ), 2 runs (100 atoms): 3,462 to 7,787 s each on 16 vCPUs (Intel Xeon).", "starts for a second search with the learned potential PET-MAD and D3(BJ), 2 runs (100 atoms): 239 to 295 s each on 8 vCPUs (AMD EPYC).", "searches for saddles and their ends with a learned potential, and not DFT, 2 runs (100 atoms): 112 to 152 s each on one shared H100.", "r²SCAN+rVV10 search for saddles and their ends in VASP, with the learned potential PET-MAD choosing the steps, 2 runs (100 atoms): 3,807 to 6,818 s each on 32 vCPUs (AMD EPYC).", "rev-vdW-DF2 single point of a molecule in VASP, after a rough start in RPBE (2 atoms): 48 s on 8 vCPUs (AMD EPYC).", "RPBE single point of a molecule in VASP, after a rough start in RPBE (2 atoms): 26 s on 8 vCPUs (AMD EPYC).", "HSE06-D3(BJ) single point of a molecule in VASP, after a rough start in RPBE (2 atoms): 37 s on 8 vCPUs (AMD EPYC).", "rev-vdW-DF2 single point in VASP, after a rough start in RPBE, 2 runs (98 to 100 atoms): 108 to 109 s each on 16 vCPUs (AMD EPYC).", "RPBE single point in VASP, after a rough start in RPBE, 2 runs (98 to 100 atoms): 85 to 87 s each on 16 vCPUs (AMD EPYC).", "HSE06-D3(BJ) single point in VASP, after a rough start in RPBE, 2 runs (98 to 100 atoms): 252 to 339 s each on 32 vCPUs (AMD EPYC, Intel Xeon).", "r²SCAN+rVV10 force constants by finite differences in VASP, 2 runs (98 to 100 atoms): 2,865 to 3,662 s each on 32 vCPUs (AMD EPYC).", "r²SCAN+rVV10 force constants by finite differences in VASP (2 atoms): 359 s on 8 vCPUs (AMD EPYC)."]}